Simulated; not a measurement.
{"formula": "Mg6Pt5Au", "space_group": "Cmmm", "property": "electric field gradients and quadrupole couplings", "method": {"name": "r²SCAN", "program": "dft", "known_error": "These runs use's own PAW data, which differ from the ground state's."}, "notes": ["The gradients are for atoms at rest. Vzz is the tensor's principal value of largest size. A coupling is the size of eQVzz/h, for the isotope's tabulated quadrupole moment Q (Stone, IAEA, INDC(NDS)-0833, 2021). A site's number counts its element's sites in the structure's order.", "Spin–orbit coupling is left out, which can move the gradients at and beside Pt and Au. In our tests it moved some heavy elements' by next to nothing, and Bi's in Bi₂Se₃ by over half."], "values": {"sites": {"Mg1": {"Vzz_1e21_V_per_m2": -0.56, "asymmetry": 0.7, "isotope": "25Mg", "quadrupole_coupling_size_MHz": 2.68, "highest_NQR_line_MHz": 0.745}, "Mg2": {"Vzz_1e21_V_per_m2": -0.61, "asymmetry": 0.37, "isotope": "25Mg", "quadrupole_coupling_size_MHz": 2.91, "highest_NQR_line_MHz": 0.853}, "Pt1": {"Vzz_1e21_V_per_m2": 21.6, "asymmetry": 0.01}, "Pt2": {"Vzz_1e21_V_per_m2": 20.4, "asymmetry": 0.01}, "Pt3": {"Vzz_1e21_V_per_m2": 12.8, "asymmetry": 0.01}, "Au": {"Vzz_1e21_V_per_m2": 19.8, "asymmetry": 0.05, "Vzz_axis": "along c", "isotope": "197Au", "quadrupole_coupling_size_MHz": 262, "highest_NQR_line_MHz": 131}}}, "structure": {"cell": {"a": 4.195, "b": 12.58, "c": 7.155}, "sites": [["Mg", "4k", 0, 0, 0.2423], ["Mg", "8n", 0, 0.3313, 0.2452], ["Pt", "2b", 0.5, 0, 0], ["Pt", "4i", 0, 0.1663, 0], ["Pt", "4j", 0, 0.167, 0.5], ["Au", "2c", 0.5, 0, 0.5]], "relaxed_in": "r²SCAN", "starting_structure": "a calculated one from the Alexandria database"}, "ground_state": {"method": "r²SCAN", "program": "dft", "energy_above_hull_meV_per_atom": 10, "magnetic_order": "none"}, "notes_on_the_results": {"notes": ["By Löwdin's projections in the DFT code, Au's d orbitals hold 9.78 electrons, and dxy + dx²−y² − (dxz + dyz)/2 − dz² is −0.04, with z along the axis of Vzz. These counts move charge from anions to cations, so they compare only between sites with like neighbours, and to about 0.03 electron. A positive imbalance makes Vzz more positive, but uneven p orbitals, which aren't counted, often outweigh it.", "The gradient at Pt1, Pt2 and Pt3 is what is left of large parts that cancel.", "The gradient at Au is less sure than the known error says. Those of linear gold(I) were 11 to 38% too small, and those of square-planar gold(III) up to 1.9 mm/s off, most of all where the measured one is near zero.", "At Mg1, Mg2, Pt1, Pt2 and Pt3, a coarser mesh of k-points may change the gradient by up to a quarter, or by 0.04 × 10²¹ V/m² where it is small.", "We haven't compared a gradient at Pt1, Pt2 and Pt3 with measurement, so the known error doesn't cover it.", "The remaining notes are on the crystal's structure and ground state.", "The crystal's relaxation began in space group P2/m with 12 atoms in the primitive cell, and ended within 0.03 Å of the higher symmetry of space group Cmmm."]}, "run_times": {"this_property": ["r²SCAN single point with electric field gradients (12 atoms, 1,050 k-points): 57 s on 4 vCPUs (Intel Xeon).", "r²SCAN single point with electric field gradients on a coarser k-mesh as a check (12 atoms, 480 k-points): 77 s on 4 vCPUs (Intel Xeon).", "r²SCAN single point (12 atoms, 480 k-points): 13 s on 16 vCPUs (AMD EPYC).", "Together these used 12 vCPU-minutes."]}}